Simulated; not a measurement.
{"formula": "BaMgZn2Al", "space_group": "I-4m2", "property": "surface energy and work function", "of": {"face": "(1 1 2)", "termination": "Zn, with BaMgAl at 0.66 Å beneath it as cut"}, "method": {"name": "r²SCAN on a slab", "program": "dft", "known_error": "In our r²SCAN tests, work functions were 0.2 eV too low on average and up to 0.7 (37 faces of 16 crystals), and five elements' mean surface energies within 21% of measurement; compounds' are untested."}, "notes": ["The surface stress is rough: in our test on one face of a metal, it went from 0.8 to 1.9 N/m with the mesh and the thickness.", "The cut breaks 9.4 Ba–Zn (3.50 Å), 4.7 Ba–Al (3.65 Å), 4.7 Ba–Mg (3.65 Å), 4.7 Mg–Al (3.23 Å), 4.7 Mg–Zn (2.74 Å) and 4.7 Zn–Al (2.74 Å) bonds per nm², for the two new faces together.", "The slab is bare and stoichiometric. A learned potential (PET-OMat) chose its cut and starting positions, from which r²SCAN relaxed it. A reconstruction may have been missed, and no other thickness was tried."], "caution": "Some of these results are doubtful; see the notes after them.", "values": {"surface_energy_J_per_m2": 0.69, "work_function_eV": 3.09, "tensile_surface_stress_averaged_over_directions_N_per_m": 0.4, "outer_atoms_move_out_from_slab_middle_A": {"Zn": -0.49}}, "structure": {"cell": {"a": 4.574, "c": 11.401}, "sites": [["Ba", "2a", 0, 0, 0], ["Mg", "2c", 0, 0.5, 0.25], ["Zn", "4e", 0, 0, 0.3819], ["Al", "2d", 0, 0.5, 0.75]], "relaxed_in": "r²SCAN", "starting_structure": "a calculated one from the Alexandria database", "slab": {"atoms": 20, "thickness_A": 11.3, "surface_cell": {"a": 6.47, "b": 6.55, "gamma": 90.0}}}, "ground_state": {"method": "r²SCAN", "program": "dft", "energy_above_hull_meV_per_atom": 24, "magnetic_order": "ferromagnetic", "kind_of_order_is_decided_in_this_method": false}, "notes_on_the_results": {"notes": ["The slab loses the crystal's weak moments, of up to 0.06 μB, so its energy is counted from the crystal without them. A run can lose moments even where they would lower its energy, so a slab with moments may be lower.", "The remaining notes are on the crystal's structure and ground state.", "The magnetic order is undecided, since no order with opposed spins was tried. DFT often gives a metal weak moments that the real one lacks, so this one's may not be real."]}, "run_times": {"this_property": ["The learned potential PET-OMat, first guess at the structure, which DFT may not use (5 atoms): 7 s on 4 vCPUs (AMD EPYC).", "The learned potential PET-OMat, screening and relaxations of candidate slabs, 3 runs (at most 96 atoms): from 34 s (1 face) to 3.2 min (13 faces) on 16 vCPUs (AMD EPYC), summing to 4.4 min.", "r²SCAN relaxation in a fixed cell, 10 runs (spin-polarised, cell with vacuum): from 61 s (10 atoms, 64 k-points, 5 steps) to 7.7 min (30 atoms, 24 k-points, 5 steps) on 16 vCPUs, summing to 27 min.", "r²SCAN single point, 10 runs: from 24 s (20 atoms, 81 k-points, cell with vacuum) to 14 min (30 atoms, 54 k-points, spin-polarised, cell with vacuum) on 16 vCPUs, summing to 24 min.", "r²SCAN single point, 3 runs: from 30 s (5 atoms, 12×12×12 k-mesh) to 2.5 min (5 atoms, 1,944 k-points) on 4 vCPUs (Intel Xeon), summing to 4.5 min.", "Together these used 15 vCPU-hours.", "These runs were for 5 cuts of its faces together."]}}